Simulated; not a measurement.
{"formula": "MgCdTe2", "space_group": "I-42d", "property": "spin–orbit splittings at the band edges", "method": {"name": "r²SCAN with spin–orbit coupling", "program": "dft", "known_error": "In our tests on 11 semiconductors with no atom heavier than tellurium, r²SCAN's split-off energies were typically 5% under the measured ones (in Carrier and Wei, arXiv:cond-mat/0403409), while its gaps are usually too narrow, and its spin splittings have had only one test against measurement (Sakano et al., arXiv:1205.3005)."}, "notes": ["The bands, and so the gap, were made self-consistent with spin–orbit coupling, with no atom moved.", "The remaining notes are on the crystal's structure and ground state.", "The gap in r²SCAN+rVV10 is typically 20 to 30% too narrow, by our tests.", "With spin–orbit coupling a gap in r²SCAN+rVV10 is usually too narrow, so it needn't be nearer the real one than the gap without."], "values": {"r²SCAN_gap_without_the_coupling_eV": 2.17, "r²SCAN_gap_with_the_coupling_eV": 1.91, "valence_top_at": "Γ", "conduction_bottom_at": "Γ", "valence_split_off_energy_eV": 0.83, "valence_spin_splitting_meV": 0, "valence_spin_splitting_coefficient_α_eV_Å": "under 0.05", "conduction_spin_splitting_meV": 0, "conduction_spin_splitting_coefficient_α_eV_Å": "under 0.05"}, "structure": {"cell": {"a": 6.471, "c": 12.977}, "sites": [["Mg", "4a", 0, 0, 0], ["Cd", "4b", 0, 0, 0.5], ["Te", "8d", 0.2441, 0.25, 0.125]], "relaxed_in": "r²SCAN+rVV10", "starting_structure": "a calculated one from the Materials Project"}, "ground_state": {"method": "r²SCAN+rVV10", "program": "dft", "energy_above_hull_meV_per_atom": 3, "magnetic_order": "none"}, "notes_on_the_results": {"notes": ["Without the coupling, the valence edge at Γ has three levels within 6.3 meV. With it, the second pair of levels there lies 4.2 meV lower than the first, and the third 829 meV lower. That fits one threefold level which the crystal field has split, with a split-off energy of 827 meV, though the levels' orbitals weren't examined.", "Without the coupling, the conduction edge isn't a threefold level that lies clear of the other bands, so it gets no split-off energy.", "Spins at the valence edge: the band's two branches lie within 1 meV of each other. Near Γ they have no splitting that is linear in k, or one with a coefficient under 0.05 eV Å.", "Spins at the conduction edge: the band's two branches lie within 1 meV of each other. Near Γ they have no splitting that is linear in k, or one with a coefficient under 0.05 eV Å."]}, "run_times": {"this_property": ["r²SCAN single point, 2 runs (8 atoms): 8 s (32 k-points) and 11 s (147 k-points) on 4 vCPUs (AMD EPYC).", "r²SCAN single point with band energies, 2 runs (8 atoms, 32 k-points): 6 s (bands at 3 k-points) and 11 s (bands at 39 k-points) on 4 vCPUs (AMD EPYC).", "r²SCAN+SOC single point with band energies (8 atoms, 32 k-points, with a search for the band edges over many further k-points): 26 s on 16 vCPUs (AMD EPYC).", "Together these used 9.3 vCPU-minutes."]}}